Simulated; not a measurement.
{"formula": "La5Si2BO13", "space_group": "Pm", "property": "refractive index and optical absorption", "method": {"name": "r²SCAN by independent particles, moved to HSE06's gap, without excitons, local fields, phonons or spin–orbit coupling", "program": "dft", "known_error": "In our tests on 54 crystals with direct gaps over 1.2 eV, it missed the refractive index measured below the gap by 3% on average, while Abbe numbers were about a quarter too high, and absorption near the edge was often only half the measured."}, "notes": ["r²SCAN misplaces the f levels of La, so the transitions from or to them are unreliable.", "The onsets share the error of HSE06's gap. In our tests on 19 crystals other than halides to which it gave over 6 eV, HSE06 missed the measured gap, mostly an edge of absorption, by 0.65 eV on average, and was usually too narrow.", "The remaining notes are on the crystal's structure and ground state.", "The gap in r²SCAN is typically 20 to 30% too narrow, by our tests."], "structure": {"cell": {"a": 9.532, "b": 7.235, "c": 9.552, "beta": 119.79}, "sites": [["La", "1a", 0, 0, 0], ["La", "1a", 0.2045, 0, 0.7482], ["La", "1a", 0.4925, 0, 0.242], ["La", "1b", 0.2357, 0.5, 0.2309], ["La", "1b", 0.4816, 0.5, 0.9836], ["La", "1b", 0.987, 0.5, 0.7752], ["La", "2c", 0.5872, 0.2482, 0.6713], ["La", "2c", 0.9033, 0.2518, 0.3283], ["Si", "1a", 0.2735, 0, 0.4053], ["Si", "1a", 0.6016, 0, 0.9648], ["Si", "1b", 0.2077, 0.5, 0.5978], ["Si", "1b", 0.6444, 0.5, 0.3704], ["B", "1a", 0.8347, 0, 0.6261], ["B", "1b", 0.8706, 0.5, 0.0316], ["O", "1a", 0.0781, 0, 0.3267], ["O", "1a", 0.2437, 0, 0.005], ["O", "1a", 0.3679, 0, 0.6011], ["O", "1a", 0.6533, 0, 0.5385], ["O", "1a", 0.7064, 0, 0.8729], ["O", "1a", 0.7216, 0, 0.1587], ["O", "1a", 0.8981, 0, 0.5121], ["O", "1b", 0.1116, 0.5, 0.4014], ["O", "1b", 0.2424, 0.5, 0.9933], ["O", "1b", 0.4021, 0.5, 0.6736], ["O", "1b", 0.5701, 0.5, 0.4895], ["O", "1b", 0.7567, 0.5, 0.8525], ["O", "1b", 0.7804, 0.5, 0.123], ["O", "1b", 0.8406, 0.5, 0.4707], ["O", "2c", 0.1453, 0.318, 0.651], ["O", "2c", 0.3331, 0.1821, 0.348], ["O", "2c", 0.4879, 0.182, 0.906], ["O", "2c", 0.5901, 0.319, 0.2537], ["O", "2c", 0.8906, 0.1686, 0.7346], ["O", "2c", 0.9766, 0.3308, 0.0794]], "relaxed_in": "r²SCAN", "starting_structure": "a calculated one from the Materials Project"}, "values": {"refractive_index_at_long_wavelengths": 1.87, "electronic_permittivity": 3.51, "refractive_index_at_589_nm": 1.9, "birefringence_at_long_wavelengths": 0.009, "birefringence_at_589_nm": 0.009, "abbe_number": 51, "onset_of_direct_absorption_at_1_per_μm_eV": 6.33, "onset_above_band_gap_eV": 0.2, "onset_of_direct_absorption_at_10_per_μm_eV": 6.58, "direct_absorption_at_589_nm_per_μm": 0, "efficiency_of_an_ideal_solar_cell_0.5_μm_thick_by_direct_absorption_percent": 0.0}, "ground_state": {"method": "r²SCAN", "program": "dft", "energy_above_hull_meV_per_atom": 5, "magnetic_order": "none"}, "notes_on_the_results": {"notes": ["Every transition is moved up by 1.24 eV, which makes the least direct gap 6.13 eV, as in HSE06. That is also its band gap.", "The transition across r²SCAN's least direct gap, at Γ, is weak: its Kane energy 2|p|²/m is 0.01 eV, as a mean over polarisations. The first transition at that point whose mean Kane energy is 1 eV or more lies 1.51 eV higher.", "Some polarisation reaches 1 per μm at 6.16 eV, and at 6.40 eV all of them do, a spread of 0.25 eV. The first polarisation lies along b and the last at 15° from a, 90° apart. In between, the strongest absorption falls back to 1.0 per μm, at 6.24 eV.", "Up to 13 eV, the mean ε₂, smoothed by 0.1 eV, has a peak of 5.3 at 10.2 eV."]}, "run_times": {"this_property": ["HSE06 single point with band energies (42 atoms, 12 k-points, bands at 4 k-points): 39 s on 32 vCPUs (AMD EPYC).", "r²SCAN single point with independent-particle optics (42 atoms, 36 k-points, 18-point k-mesh for the optics, 387 bands, k·p interpolation between the k-points): 87 s on 16 vCPUs (AMD EPYC).", "r²SCAN single point with independent-particle optics (42 atoms, 36 k-points, 1 k-point for the optics, 198 empty bands): 64 s on 16 vCPUs (AMD EPYC).", "Together these used 61 vCPU-minutes."]}}